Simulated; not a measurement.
{"formula": "MgInAlTe4", "space_group": "I-4", "property": "point defect", "of": {"defect": "Si on Al's site"}, "method": {"name": "HSE06 supercell at one k-point, with the atoms held where r²SCAN+rVV10 left them after a search in PBEsol, and corrected for its size", "program": "VASP 6.6.1, with our DFT code for the band gap and the permittivities, and pydefect 0.10.1 for the correction"}, "notes": ["Charges from +1 to −1 were calculated, in a supercell of 56 atoms whose images lie 12.4 Å apart. There, at one mean-value k-point, away from Γ, VASP relaxed ten defect structures with PBEsol, and then, with r²SCAN+rVV10, the best at each charge that the defect held. A relaxation stops, often at its first step in the second functional, once it is predicted to gain under 4 meV more in the first or 8 meV in the second, and that gain is counted. One that runs out of steps may have up to 50 meV left. The size correction (after Kumagai and Oba) uses a static permittivity of 9.2 to 10.1 by axis.", "Only the nearest neighbours are listed, so longer bonds may be left out.", "The remaining notes are on the crystal's structure and ground state.", "The gap in r²SCAN+rVV10 is typically 20 to 30% too narrow, by our tests.", "With spin–orbit coupling a gap in r²SCAN+rVV10 is usually too narrow, so it needn't be nearer the real one than the gap without."], "caution": "Some of these results are doubtful; see the notes after them.", "values": {"host_band_gap_eV": 2.18, "stable_charges": [1, 0, -1], "transition_levels": [{"charges": "+1/0", "above_valence_band_eV": 1.85, "below_conduction_band_eV": 0.33}, {"charges": "0/-1", "above_valence_band_eV": 1.86, "below_conduction_band_eV": 0.32}]}, "structure": {"cell": {"a": 6.198, "c": 12.212}, "sites": [["Mg", "2a", 0, 0, 0], ["In", "2c", 0, 0.5, 0.25], ["Al", "2b", 0, 0, 0.5], ["Te", "8g", 0.2144, 0.2608, 0.6303]], "relaxed_in": "r²SCAN+rVV10", "starting_structure": "a calculated one, made by putting other elements into a structure from the Materials Project or the Crystallography Open Database and relaxing it with the learned potential PET-OMat"}, "ground_state": {"method": "r²SCAN+rVV10", "program": "our DFT code", "energy_above_hull_meV_per_atom": 0, "magnetic_order": "none"}, "notes_on_the_results": {"notes": ["VASP then ran HSE06 on four of the defect's structures and on the perfect cell, with the atoms held. Those are the states that were stable in r²SCAN or might become so, and the hybrid hasn't tested any other charge. The valence-band top is the perfect cell's highest level, moved by r²SCAN's step from its k-point to the true top, and the gap of 2.2 eV is HSE06's by our DFT code. These values leave out spin–orbit coupling, which narrows the ground state's gap by 0.24 eV.", "As the Fermi level rises through the gap, the defect's charge goes from +1 to 0, then −1. (+1/0) lies 1.85 eV above the valence-band top and 0.33 eV below the conduction-band bottom. (0/−1) lies 1.86 eV above the valence-band top and 0.32 eV below the conduction-band bottom.", "Counting from the valence-band top, the study from r²SCAN+rVV10's energies, in the same gap, has (+1/0) at 1.70 eV; (0/−1) unsettled at 1.90 eV. That study's energy at a charge of 0 isn't plain r²SCAN's, whose self-interaction tends to spread a carrier. The trapped electron's energy is taken from its orbital, as calculated in the same structure without that carrier. Not all of that study's levels are settled.", "At a charge of +1, it has 4 Te at 2.54 Å, where Al had 4 Te at 2.63 Å. At a charge of 0, with one unpaired electron and 89% of the atoms' spin on one Si and four Te, it has 4 Te at 2.65 to 2.68 Å, where Al had 4 Te at 2.63 Å. At a charge of −1, it has 3 Te at 2.64 Å and 1 Mg at 2.93 Å, where Al had 4 Te at 2.63 Å (of which 1 Te is now 4.23 Å away), and lies 1.8 Å off the site.", "With self-interaction taken out, the study in r²SCAN traps an electron 0.49 eV from the conduction-band bottom, at a charge of 0. Methods can differ by half an eV or more on such a carrier, even on one structure.", "The charge 0 is stable by only 0.01 eV, which is within this method's error, so it may not be stable at all."], "on_the_method": {"known_error": "Twenty donors' levels were 0.13 eV from measured ones on average, but the eight deeper than 0.1 eV were 0.3 off and the worst 1.2."}}, "run_times": {"this_property": ["Our DFT code, r²SCAN single point, 2 runs (7 atoms): 9 s (36 k-points) and 17 s (200 k-points) on 4 vCPUs (AMD EPYC).", "Our DFT code, r²SCAN single point with band energies, 2 runs (7 atoms, 36 k-points): 12 s (bands at 27 k-points) and 20 s (bands at 62 k-points) on 4 vCPUs (AMD EPYC).", "Our DFT code, HSE06 single point with band energies (7 atoms, 4×4×4 k-mesh, bands at 2 k-points): 43 s on 16 vCPUs (AMD EPYC).", "Our DFT code, r²SCAN single point with band energies (7 atoms, 75 k-points, bands at 4 k-points): 11 s on 4 vCPUs (Intel Xeon 6975P-C).", "Our DFT code, r²SCAN DFPT Γ-point phonons, permittivity and Born charges with their ground state (7 atoms, 75 k-points, 7×7×7 k-mesh for the density and further k-points of its own for the field's response): 2.9 min on 4 vCPUs (AMD EPYC).", "pydefect, finite-size charge corrections, 14 runs: 2 to 4 s each on 4 vCPUs, summing to 40 s.", "Its runs, timed or not, include those on the perfect crystal, and the semilocal search for the defect's structures."]}}